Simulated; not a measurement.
{"formula": "Au5Zn3", "space_group": "Immm", "property": "Bader charges", "method": {"name": "r²SCAN, with Bader's analysis of the density", "program": "our DFT code", "known_error": "In our tests on over 100 crystals, our DFT code's and VASP's mean charges of an element differed by 0.01 e in the median, and by about 0.3 e at most, in perchlorates, where our DFT code's match a calculation with all the electrons."}, "notes": ["Sites are numbered by element in the order of the structure's list, and are given only where an element's atoms differ by 0.05 e or more.", "A Bader charge is not an oxidation state: in a salt it's usually smaller, and in an alloy it also counts how the atoms share the space.", "Our own script averages the atoms' charges, and gives any maximum of the density on a bond between two like atoms of a non-metal or metalloid to those atoms.", "Electrons between the atoms, as in an electride, count as an atom's unless the density has a maximum there.", "The values leave out spin–orbit coupling."], "structure": {"cell": {"a": 3.623, "b": 4.229, "c": 16.896}, "sites": [["Au", "2a", 0, 0, 0], ["Au", "4i", 0, 0, 0.2426], ["Au", "4j", 0.5, 0, 0.382], ["Zn", "2c", 0.5, 0.5, 0], ["Zn", "4j", 0.5, 0, 0.1257]], "relaxed_in": "r²SCAN", "starting_structure": "a calculated one from the Alexandria database"}, "values": {"mean_charges_e": {"Au": -0.38, "Zn": 0.64}, "charges_of_unlike_sites_e": {"Au1": -0.54, "Au2": -0.24, "Au3": -0.44}, "mean_basin_volumes_Å3": {"Au": 19.0, "Zn": 11.5}}, "ground_state": {"method": "r²SCAN", "program": "our DFT code", "energy_above_hull_meV_per_atom": 19, "magnetic_order": "none"}, "notes_on_the_results": {"notes": ["The remaining notes are on the crystal's structure and ground state.", "The crystal lies 19 meV per atom above another structure of this formula, one from the Materials Project in space group Ibam."]}, "run_times": {"this_property": ["Our DFT code, r²SCAN single point with Bader charges (8 atoms, 675 k-points): 45 s on 4 vCPUs (Intel Xeon)."]}}